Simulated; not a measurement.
{"formula": "Ba2PdAgAl6", "space_group": "R-3m", "property": "relaxed structure and formation energy", "method": {"name": "r²SCAN", "program": "dft", "known_error": "On alloys and other crystals with few anions or none in our tests, it missed measured formation enthalpies by 0.05 eV per atom and volumes by 1.5% on average. Its competing phases and elements may have used any of our builds. Put on one zero, their energies agreed within 0.13 meV per atom in nine of ten, but about one magnetic run in fifty ended in another state."}, "notes": ["A learned potential took the relaxation's first steps, and DFT finished it. No distortion of lower symmetry was looked for, except any that an order of spins or orbitals brings, so the crystal may be unstable against one.", "The hull is built from a list of measured and predicted phases of these elements, in the same method. Most of those were relaxed by a learned potential and then loosely by DFT, which in a few left the potential's cell as it was.", "In our tests the cohesive energies of 22 transition metals missed by 0.4 eV per atom on average, and a compound carries its elements' errors in proportion.", "The states at the Fermi level are averaged over about 0.1 eV.", "The formation energy is relative to bcc Ba, fcc Pd (ferromagnetic in r²SCAN, unlike the real metal; the moments lower that metal by about 10 meV per Pd atom), fcc Ag and fcc Al.", "Our list of phases has no other structure of this formula, so none was compared."], "values": {"formation_energy_eV_per_atom": -0.395, "energy_above_hull_meV_per_atom": 38, "cohesive_energy_eV_per_atom": 3.66, "band_gap_eV": 0.0, "states_at_fermi_level_per_eV_per_atom": 0.23, "unenhanced_sommerfeld_coefficient_mJ_per_K2_per_mol_of_atoms": 0.53, "density_g_per_cm3": 4.58, "volume_Å3_per_atom": 23.61, "magnetic_order": "none", "dimensions_of_bonding": 3, "is_polar": false, "nearest_neighbours_Å": {"Pd–Al": 2.47, "Ag–Al": 2.71, "Ba–Al": 3.59}, "neighbours": {"Ba": "12 Al (3 at 3.59, 3 at 3.70 and 6 at 3.73 Å), 1 Pd at 3.69 Å, 3 Ag at 3.90 Å and 3 Ba at 4.05 Å", "Pd": "6 Al at 2.47 Å and 2 Ba at 3.69 Å", "Ag": "6 Al at 2.71 Å and 6 Ba at 3.90 Å [icosahedron]", "Al": "1 Pd at 2.47 Å, 4 Al (2 at 2.63 and 2 at 2.85 Å), 1 Ag at 2.71 Å and 4 Ba (1 at 3.59, 1 at 3.70 and 2 at 3.73 Å)"}, "lowest_mixture_of_other_formulas": [{"formula": "BaPd2Al5", "space_group": "Immm", "share_of_atoms": 0.4, "formation_energy_eV_per_atom": -0.636, "structure_is_from": "OQMD"}, {"formula": "Ba21Al40", "space_group": "P31m", "share_of_atoms": 0.263, "formation_energy_eV_per_atom": -0.298, "structure_is_from": "the Materials Project"}, {"formula": "Ba2Ag5Al5", "space_group": "Amm2", "share_of_atoms": 0.24, "formation_energy_eV_per_atom": -0.306, "structure_is_from": "the Materials Project"}, {"formula": "BaAl4", "space_group": "I4/mmm", "share_of_atoms": 0.097, "formation_energy_eV_per_atom": -0.28, "structure_is_from": "the Materials Project"}], "energy_above_that_mixture_meV_per_atom": 38}, "structure": {"cell": {"a": 6.669, "c": 18.388}, "sites": [["Ba", "6c", 0, 0, 0.2009], ["Pd", "3a", 0, 0, 0], ["Ag", "3b", 0, 0, 0.5], ["Al", "18h", 0.1312, 0.8688, 0.622]], "relaxed_in": "r²SCAN", "before_relaxation": {"source": "a calculated one from the Alexandria database", "space_group": "R-3m", "cell": {"a": 6.707, "c": 18.513}, "sites": [["Ba", "6c", 0, 0, 0.2017], ["Pd", "3a", 0, 0, 0], ["Ag", "3b", 0, 0, 0.5], ["Al", "18h", 0.1315, 0.8685, 0.6216]]}}, "notes_on_the_results": {"notes": ["No moments survive from a start with parallel spins."]}, "run_times": {"relaxation_and_ground_state": ["The learned potential PET-MAD, first guess at the structure, which DFT may not use (10 atoms): 12 s on 4 vCPUs (AMD EPYC).", "r²SCAN single point, 4 runs (10 atoms): from 7 s (162 k-points, light settings) to 13 s (162 k-points, spin-polarised, light settings) on 4 vCPUs (AMD EPYC), summing to 44 s.", "r²SCAN relaxation (10 atoms, 196 k-points, 5 steps): 9 s on 16 vCPUs (AMD EPYC).", "r²SCAN single point with band energies (10 atoms, 6×6×6 k-mesh, bands at 111 k-points): 7 s on 16 vCPUs (Intel Xeon).", "Together these used 8.0 vCPU-minutes."]}}